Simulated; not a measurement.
{"compound": "W(C5H5)(CF3)(CO)3", "formula": "C9H5F3O3W", "g_per_mol": 402.0, "ligands_with_charges_guessed_from_their_bond_lengths": {"C5H5": "c1cc[cH-]c1, bound by 5 C in the start", "CF3": "F[C-](F)F, bound by 1 C in the start", "CO": "[C-]#[O+], bound by 1 C in the start"}, "crystal": "This packing is hypothetical. The start is the measured structure of Mo(C5H5)(CF3)(CO)3 (at 123 K, Hauser et al., 2015, doi:10.1039/C4CY01604A; COD 1518546), with its Mo replaced by W. A real crystal of the compound, if there is one, may pack or join in another way, which would probably make it less volatile. As it's used here, it's in P1 and is made of molecules, with 1 C9H5F3O3W in a primitive cell.", "method": "Plane-wave PAW DFT in VASP 6.6.1, at 520 eV, without spin–orbit coupling. rev-vdW-DF2 relaxed the crystal, with its cell and in its starting symmetry unless a mode at Γ proved clearly unstable, and the free molecule. r²SCAN-D4, r²SCAN+rVV10 and, in all but the dearest crystals, PBE0-D4 are single points on those structures. The compound is taken to stay this crystal and to evaporate whole: melting, other crystal forms, the loss of a ligand and decomposition weren't calculated, so a value doesn't show that it can be sublimed. Each molecule is in a cube that keeps it over 9 Å from its images, with a dipole correction. The crystal's k-mesh is 3×3×3 for its energies, in a primitive cell of 6.4×6.5×6.8 Å. PBE0's exact exchange is cut off at 7 Å in both phases. No larger or smaller molecule was tried in the vapour. Every method shares rev-vdW-DF2's harmonic vibrations. The crystal has no thermal expansion or disorder, which overstates the entropy of sublimation and the pressure. The gas is ideal, with one conformer and any mirror image. Above its melting point the real pressure is the liquid's, which is lower. The vibrations come from finite differences, of 0.015 Å in the gas and 0.015 Å in the crystal, in a cell of 105 atoms at one k-point, with Phonopy and no dipole–dipole correction. Imaginary modes count as real, and none as under 8 cm⁻¹. By our own approximation, each group that can turn has a weak further spring, so that its entropy tends to a free rotor's and doesn't grow without limit.", "known_errors": ["In a check against measurements, rev-vdW-DF2 met our marks for enthalpies and temperatures, but missed our mark for changes between like compounds. They're mostly halides, carbonyls, cyclopentadienyls and β-diketonates, with no amide or alkoxide. Some vibrations, single points and gases' shapes were redone after its first scores.", "On 69 measured crystals the enthalpy's mean error was 13% in rev-vdW-DF2, 13% in r²SCAN-D4, 19% in r²SCAN+rVV10 and 11% in PBE0-D4, with biases of +8%, +3%, +17% and +3%. Part of that is the measurements', as two of one compound differ by 13% on average, in the 39 that have several. In rev-vdW-DF2 the change between 92 like pairs was off by 14 kJ/mol (81% of its mean size), with the right sign in 40 of the 53 changes of 10 kJ/mol or more.", "On 29, the kelvins at which a measured pressure is reached were off by 8%, 12%, 8% and 12%, in that order of methods, and the pressures by a mean 1.0, 1.6, 1.0 and 1.7 powers of ten. For the 16 metal-organics, hypothetical packings included, log10 of the calculated pressure over the measured one averaged +1.2, +1.9, +0.1 and +2.4, and 9 M(acac)3's entropies of sublimation were 12 to 20% too high, which r²SCAN+rVV10's high enthalpies offset.", "Hypothetical packings were off by 24% in 25 enthalpies and 15% in 6 temperatures, in rev-vdW-DF2. The worst temperature, ZrBr4's, was off by -44%.", "A second DFT program, our DFT code, repeated 44 early crystals' static energies on the same structures. It differed by a mean 1.5% in r²SCAN+rVV10, but was always lower in rev-vdW-DF2: by 4 to 7% for compounds with carbon, and by up to 18% for halides.", "In small crystals, 680 eV (six tested) or finer grids (five) moved the static energies by 0.6% at most. Another 3 Å on the least vacuum and the mesh's least repeat (eleven) moved them by up to 0.3%, or 2% in SbI3. A larger cell for the vibrations moved six crystals' entropies by up to 1.6%, and their lowest optical modes by up to 7%, but in 39 whose first cell had forces of over 0.04 eV/Å it moved the entropy by up to 6%, and in 17 of those a low mode by 10 to 58%. ", "For a random 30 early molecules of over 35 atoms, a longer search of the gas's shapes, from another seed, gained at most 0.6 kJ/mol (0.3% of the static energy). "], "spin": {"net_unpaired_electrons": "0", "about": "No other spin of the crystal's own molecule was calculated."}, "sublimation": [{"change": "W(C5H5)(CF3)(CO)3, crystal → W(C5H5)(CF3)(CO)3, gas", "static_energy_kJ_per_mol": {"rev-vdW-DF2": 98.7, "r²SCAN-D4": 94.7, "r²SCAN+rVV10": 108.8, "PBE0-D4": 93.0, "range": "15.8 kJ/mol, 16% of their mean size"}, "enthalpy_at_298_K_kJ_per_mol": {"rev-vdW-DF2": 93.7, "r²SCAN-D4": 89.7, "r²SCAN+rVV10": 103.9, "PBE0-D4": 88.0, "range": "15.9 kJ/mol, 17% of their mean size"}, "entropy_at_298_K_and_1_bar_J_per_mol_K": 205, "zero_point_change_kJ_per_mol": -2.4}], "vapour_pressure_over_the_crystal": {"°C": [25, 50, 100, 150], "log10_Pa": {"r²SCAN-D4": [0.0, 1.2, 3.1, 4.6], "r²SCAN+rVV10": [-2.5, -1.1, 1.1, 2.8], "PBE0-D4": [0.3, 1.5, 3.3, 4.8]}, "K_at_which_it_is_133_Pa_(1_Torr)": {"rev-vdW-DF2": 361, "r²SCAN-D4": 346, "r²SCAN+rVV10": 401, "PBE0-D4": 339, "range": "62 K, 17% of their mean size"}}, "parts_of_the_first_static_energy_kJ_per_mol": {"parting_the_rigid_molecules_in_rev-vdW-DF2": 101.1, "their_relaxing_in_the_gas_in_rev-vdW-DF2": -2.4, "the_D4_term_of_r²SCAN-D4": 48.5, "the_D4_term_of_PBE0-D4": 82.4}, "in_rev-vdW-DF2": {"mean_bonds_Å": {"relaxed_crystal": {"W–C": 2.221}, "gas": {"W–C": 2.223}}, "crystal": {"density_g_per_cm3": 2.662, "short_contacts_between_molecules_Å": {"F···C": 2.95, "F···H": 2.39, "O···H": 2.5, "W···O": 4.19}, "lowest_optical_modes_at_Γ_cm-1": "38 48 60 71 83 88 103 110 114 118 128 135", "space_group": "P1", "hall_symbol": "P 1", "cell_Å_and_degrees": [6.405, 6.54, 6.793, 108.077, 97.443, 107.162], "fractional_sites": "W 0.1763 0.2129 0.4178; F 0.8573 0.8676 0.5775; F 0.6829 0.8863 0.2884; F 0.9124 0.6922 0.2685; O 0.5081 0.6234 0.8303; O 0.4221 0.9771 0.6623; O 0.8676 0.4229 0.6807; C 0.3890 0.4745 0.6751; C 0.3270 0.0638 0.5754; C 0.9800 0.3416 0.5839; C 0.8920 0.8989 0.3911; C 0.4081 0.3025 0.1972; C 0.2473 0.4153 0.1918; C 0.2883 0.0596 0.1024; C 0.0287 0.2412 0.0938; C 0.0551 0.0228 0.0389; H 0.5894 0.3882 0.2597; H 0.2860 0.6002 0.2491; H 0.3629 0.9270 0.0790; H 0.8708 0.2693 0.0610; H 0.9196 0.8564 0.9621"}, "gas": {"W(C5H5)(CF3)(CO)3": {"search": "The learned potential OrbMol-v2 relaxed 24 shaken starts, with any groups turned, and no other isomer tried. DFT relaxed the shape that it has in the crystal's start, and the potential's lowest. They ended within 0.3 kJ/mol. One ring was then turned halfway to its next atom and it was relaxed again, which gained under 0.3 kJ/mol, if anything.", "ligand_atoms_at_bonding_distance": "W has 9 C", "dipole_D": 6.2, "symmetry_within_0.3_Å": {"symmetry_number": 1}, "lowest_modes_cm-1": "36 67 71 80 89 96 98 102 116 226 235 240", "structure_Å": "W -0.128 0.195 -0.218; F 0.481 -0.693 2.654; F 0.553 -2.440 1.331; F 2.216 -1.012 1.350; O -2.060 -0.530 -2.611; O -2.604 -1.123 1.229; O 1.551 -1.886 -1.895; C -1.347 -0.267 -1.726; C -1.674 -0.680 0.689; C 0.912 -1.155 -1.255; C 0.828 -1.095 1.368; C -0.701 2.446 -0.322; C 0.435 2.238 -1.176; C -0.289 2.200 1.024; C 1.541 1.864 -0.352; C 1.091 1.847 1.000; H -1.691 2.765 -0.639; H 0.458 2.370 -2.255; H -0.911 2.275 1.913; H 2.550 1.640 -0.689; H 1.692 1.578 1.865"}}}, "run_times": ["r²SCAN single point on a molecule, to choose its spin, in VASP (21 atoms): 92 s on 16 vCPUs (AMD EPYC).", "rev-vdW-DF2 relaxation of a crystal and its cell in VASP (21 atoms): 698 s on 16 vCPUs (AMD EPYC).", "rev-vdW-DF2 force constants of a crystal by finite differences in VASP (105 atoms): 4,992 s on 16 vCPUs (Intel Xeon).", "phonons and free energies from the force constants, in Phonopy (21 atoms): 5 s on 4 vCPUs (AMD EPYC).", "single points on a crystal, up to r²SCAN+rVV10, in VASP (21 atoms): 187 s on 16 vCPUs (AMD EPYC).", "single points on a crystal, up to PBE0, in VASP (21 atoms): 1,985 s on 16 vCPUs (AMD EPYC).", "rev-vdW-DF2 single point on a molecule in its crystal's shape, in VASP (21 atoms): 77 s on 16 vCPUs (AMD EPYC).", "a search of a molecule's shapes, with the learned potential OrbMol-v2 (21 atoms): 83 s on 8 vCPUs (AMD EPYC).", "rev-vdW-DF2 relaxation of a molecule in VASP, 3 runs (21 atoms): 775 to 1,500 s each on 16 vCPUs (AMD EPYC).", "rev-vdW-DF2 force constants of a molecule by finite differences in VASP, 2 runs (21 atoms): 1,291 to 1,469 s each on 16 vCPUs (AMD EPYC).", "single points on a molecule, up to r²SCAN+rVV10, in VASP (21 atoms): 249 s on 16 vCPUs (Intel Xeon).", "single points on a molecule, up to PBE0, in VASP (21 atoms): 161 s on 16 vCPUs (AMD EPYC)."]}